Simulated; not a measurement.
{"formula": "Sr2Pd4ZnGa3", "space_group": "P-4m2", "property": "relaxed structure and formation energy", "method": {"name": "r²SCAN", "program": "dft", "known_error": "On alloys and other crystals with few anions or none in our tests, it missed measured formation enthalpies by 0.05 eV per atom and volumes by 1.5% on average. Its competing phases and elements may have used any of our builds. Put on one zero, their energies agreed within 0.13 meV per atom in nine of ten, but about one magnetic run in fifty ended in another state."}, "notes": ["A learned potential took the relaxation's first steps, and DFT finished it. No distortion of lower symmetry was looked for, except any that an order of spins or orbitals brings, so the crystal may be unstable against one.", "The hull is built from a list of measured and predicted phases of these elements, in the same method. Most of those were relaxed by a learned potential and then loosely by DFT, which in a few left the potential's cell as it was.", "In our tests the cohesive energies of 22 transition metals missed by 0.4 eV per atom on average, and a compound carries its elements' errors in proportion.", "The states at the Fermi level are averaged over about 0.1 eV.", "A label such as Pd1 counts that element's sites, in the structure's order.", "Our list of phases has no other structure of this formula, so none was compared."], "values": {"formation_energy_eV_per_atom": -0.724, "energy_above_hull_meV_per_atom": 8, "cohesive_energy_eV_per_atom": 3.72, "band_gap_eV": 0.0, "states_at_fermi_level_per_eV_per_atom": 0.45, "unenhanced_sommerfeld_coefficient_mJ_per_K2_per_mol_of_atoms": 1.05, "density_g_per_cm3": 7.32, "volume_Å3_per_atom": 19.86, "magnetic_order": "none", "dimensions_of_bonding": 3, "is_polar": false, "nearest_neighbours_Å": {"Pd–Ga": 2.53, "Pd–Zn": 2.57, "Sr–Pd": 3.34}, "neighbours": {"Sr": "8 Pd (4 at 3.34 and 4 at 3.38 Å), 2 Zn at 3.38 Å and 6 Ga at 3.38 Å", "Pd1 and Pd2": "4 Ga at 2.53 Å, 4 Pd at 3.13 Å and 4 Sr at 3.34 Å [distorted cuboctahedron]", "Pd3": "3 Ga (1 at 2.53 and 2 at 2.57 Å), 2 Zn at 2.57 Å and 4 Sr at 3.38 Å", "Zn": "4 Pd at 2.57 Å, 4 Ga at 3.13 Å and 4 Sr at 3.38 Å", "Ga1": "4 Pd at 2.57 Å, 4 Zn at 3.13 Å and 4 Sr at 3.38 Å", "Ga2": "5 Pd at 2.53 Å and 4 Sr at 3.38 Å"}, "shortest_distances_of_other_pairs_Å": {"Ga–Ga": 3.98}, "lowest_mixture_of_other_formulas": [{"formula": "SrPd3Ga2", "space_group": "P6/mmm", "share_of_atoms": 0.6, "formation_energy_eV_per_atom": -0.812, "structure_is_from": "OQMD"}, {"formula": "SrPd2Zn3", "space_group": "P6/mmm", "share_of_atoms": 0.2, "formation_energy_eV_per_atom": -0.558, "structure_is_from": "OQMD"}, {"formula": "SrGa2", "space_group": "P6/mmm", "share_of_atoms": 0.1, "formation_energy_eV_per_atom": -0.602, "structure_is_from": "the Materials Project"}, {"formula": "SrPdGa", "space_group": "P2_1/c", "share_of_atoms": 0.1, "formation_energy_eV_per_atom": -0.72, "structure_is_by_analogy": true}], "energy_above_that_mixture_meV_per_atom": 8}, "structure": {"cell": {"a": 4.433, "c": 10.109}, "sites": [["Sr", "2g", 0, 0.5, 0.2474], ["Pd", "1a", 0, 0, 0], ["Pd", "1b", 0.5, 0.5, 0], ["Pd", "2g", 0, 0.5, 0.6282], ["Zn", "1c", 0.5, 0.5, 0.5], ["Ga", "1d", 0, 0, 0.5], ["Ga", "2g", 0, 0.5, 0.8789]], "relaxed_in": "r²SCAN", "before_relaxation": {"source": "a calculated one from the Alexandria database", "space_group": "P-4m2", "cell": {"a": 4.458, "c": 10.262}, "sites": [["Sr", "2g", 0, 0.5, 0.2478], ["Pd", "1a", 0, 0, 0], ["Pd", "1b", 0.5, 0.5, 0], ["Pd", "2g", 0, 0.5, 0.6296], ["Zn", "1c", 0.5, 0.5, 0.5], ["Ga", "1d", 0, 0, 0.5], ["Ga", "2g", 0, 0.5, 0.8775]]}}, "notes_on_the_results": {"notes": ["The formation energy is relative to fcc Sr (ferromagnetic in r²SCAN, unlike the real metal; the moments lower that metal by about 8 meV per Sr atom), fcc Pd (ferromagnetic in r²SCAN, unlike the real metal; the moments lower that metal by about 10 meV per Pd atom), hcp Zn and α-Ga.", "The relaxed crystal is itself among the listed phases, one from Alexandria.", "No lower state came from starting with parallel or opposed spins."]}, "run_times": {"relaxation_and_ground_state": ["The learned potential PET-MAD, first guess at the structure, which DFT may not use (10 atoms): 17 s on 4 vCPUs (AMD EPYC).", "r²SCAN single point, 9 runs (10 atoms): from 13 s (192 k-points, light settings) to 35 s (192 k-points, spin-polarised, light settings) on 4 vCPUs (AMD EPYC), summing to 3.2 min.", "r²SCAN single point, 3 runs (20 atoms, spin-polarised, light settings): from 19 s (98 k-points) to 38 s (128 k-points) on 16 vCPUs (AMD EPYC), summing to 79 s.", "r²SCAN relaxation (10 atoms, 196 k-points, 4 steps): 9 s on 16 vCPUs (AMD EPYC).", "r²SCAN single point with band energies (10 atoms, 256 k-points, bands at 115 k-points): 15 s on 16 vCPUs (AMD EPYC).", "Together these used 41 vCPU-minutes."]}}